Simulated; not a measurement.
{"formula": "Sc3P2S", "space_group": "Immm", "property": "optical response and colour of a metal", "method": {"name": "r²SCAN", "program": "dft", "known_error": "In our tests on 21 metals, its reflectance near 633 nm missed the measured one by 4 percentage points in the median, but by 19 to 28 in copper, TiN and AuAl₂, and in an earlier test by 38 in VN."}, "notes": ["The spectrum is that of independent particles, without local fields or spin–orbit coupling. The free electrons' damping isn't calculated, but taken as 0.1 eV. The transitions between bands are smeared by 0.1 eV, and their lifetimes, which would smooth peaks and dips, are left out.", "A reflectance is a flat surface's at normal incidence, and the colour is that of its mirror reflection in daylight. They and ε are means over polarisations. The film is free-standing and has that mean ε, and the sunlight is AM1.5G. The sphere is far smaller than the wavelength, and a value for a range is a mean over photon energy.", "The lowest plasmon is taken as the first energy at which ε₁ rises through zero with an ε₂ under 2, or under 5 if that zero is sharp. The strongest peak of energy loss can lie far higher."], "structure": {"cell": {"a": 3.736, "b": 5.281, "c": 11.208}, "sites": [["Sc", "2a", 0, 0, 0], ["Sc", "4i", 0, 0, 0.3288], ["P", "4j", 0.5, 0, 0.1656], ["S", "2d", 0.5, 0, 0.5]], "relaxed_in": "r²SCAN", "starting_structure": "a calculated one from the Open Quantum Materials Database"}, "values": {"unscreened_plasma_energy_of_free_electrons_eV": 4.45, "least_unscreened_plasma_energy_over_polarisations_eV": 4.33, "polarisation_of_plasmon_and_onset": "none, as they are those of the mean ε", "lowest_plasmon_eV": 1.24, "interband_onset_eV": null, "width_of_clear_window_above_plasmon_eV": 0.0, "reflectance_percent": {"450 nm": 34, "550 nm": 32, "633 nm": 30, "650 nm": 30}, "permittivity_at_633_nm": {"ε1": 7.4, "ε2": 6.8}, "interband_ε2": {"0.5 eV": 3.6, "0.75 eV": 1.2, "1 eV": 0.6, "1.25 eV": 1.1, "1.5 eV": 3.6, "2 eV": 6.7, "3 eV": 9.3, "5 eV": 8.1}, "colour_CIELAB": {"L*": 64, "a*": -1, "b*": -2, "C*": 2}, "sunlight_absorbed_by_an_opaque_piece_percent": 59, "daylight_through_a_10_nm_film_percent": 46, "width_of_hyperbolic_range_eV": 0.0, "absorption_of_a_small_sphere_in_water_um2_per_um3": {"400 to 700 nm": 12, "700 to 1350 nm": 15}, "mean_interband_ε2_from_800_to_2500_nm": 1.6}, "ground_state": {"method": "r²SCAN", "program": "dft", "energy_above_hull_meV_per_atom": 0, "magnetic_order": "none"}, "notes_on_the_results": {"notes": ["The free electrons' plasma energy is 4.45 eV (4.4 along a, 4.6 along b and 4.3 along c). With the transitions between bands, the lowest plasmon lies at 1.24 eV, where the mean ε₁ rises through zero and ε₂, with the free electrons' part, is 2.1. With such a loss a zero counts only if its width is under a fifth of its energy, and this one's width is 0.14 eV, which depends on the assumed damping. By axis, the lowest plasmons are: 1.23 eV along a, 1.25 eV along b and 1.25 eV along c.", "Up to 8 eV, the mean ε₂ of the transitions between bands has a local peak of 10 at 3.3 eV. It is already over 1 at 0.3 eV, the lowest energy that is looked at, so no onset is given. But it falls under 1 higher up. Counting only energies below 5 eV, it stays there longest from 0.81 eV, and that stretch ends at 1.23 eV. It is over 1 at the plasmon, so no clear window, in which it would stay under 1, opens there.", "Between 0.5 and 5 eV, a small sphere of it in water absorbs with its most prominent peak at 1.14 eV, where its cross-section for each volume is 59 μm² per μm³ and ε is −3.5 + 1.9i for the polarisation that absorbs most. The sphere's plasmon needs ε₁ near −3.5 and a small ε₂.", "From 5.96 eV to 6.98 eV, ε₁ is negative for one polarisation and positive for another, and that is the widest of several such stretches. But to count as hyperbolic it has to be larger in size than ε₂ in both, and no such range is 0.05 eV wide. Within that stretch it comes nearest at 6.62 eV, where ε is −0.90 + 6.5i along a, 0.33 + 6.0i along b and 0.87 + 6.2i along c."]}, "run_times": {"this_property": ["r²SCAN single point with independent-particle optics (6 atoms, 540 k-points, 48 empty bands, k·p interpolation between the k-points): 6.5 min on 4 vCPUs (AMD EPYC)."]}}